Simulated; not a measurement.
{"formula": "NpF3", "space_group": "P6_3/mmc", "property": "relaxed structure and formation energy", "method": {"name": "r²SCAN", "program": "dft", "known_error": "On compounds of Pa to Cm in our tests, with or without rVV10, it missed over 50 measured formation enthalpies by 0.07 to 0.08 eV per atom and 147 volumes by 2.2% on average."}, "notes": ["A learned potential took the relaxation's first steps, and DFT finished it. No distortion of lower symmetry was looked for, except any that an order of spins or orbitals brings, so the crystal may be unstable against one.", "In our tests the cohesive energies of Th to Cm missed by up to 1 eV per atom.", "A label such as F1 counts that element's sites, in the structure's order.", "The formation energy is relative to α-Np and F₂ molecules.", "A partly filled 5f shell has several states in r²SCAN, and a calculation can end in one that is up to 0.1 eV per atom above the lowest, with another gap and another ranking of the magnetic orders.", "The moments on neptunium are the spins alone, without the orbital moment, which opposes the spin and is usually as large or larger. The real moments on neptunium, and their order, may be quite different, or they may vanish.", "Neptunium has no stable isotope, so this crystal is radioactive.", "r²SCAN can choose the wrong magnetic order, or give one to a crystal that really has none."], "caution": "Some of these results are doubtful; see the notes after them.", "values": {"formation_energy_eV_per_atom": -4.176, "cohesive_energy_eV_per_atom": 5.93, "band_gap_eV": 1.94, "gap_is_direct": false, "least_direct_gap_eV": 1.95, "density_g_per_cm3": 9.09, "volume_Å3_per_atom": 13.43, "magnetic_order": "ferromagnetic", "kind_of_order_is_decided_in_this_method": true, "net_moment_μB_per_formula_unit": 4.0, "dimensions_of_bonding": 3, "is_polar": false, "nearest_neighbours_Å": {"Np–F": 2.39}, "neighbours": {"Np": "11 F (3 at 2.39, 2 at 2.40 and 6 at 2.69 Å)", "F1": "3 Np at 2.39 Å", "F2": "4 Np (1 at 2.40 and 3 at 2.69 Å)"}}, "measured": ["Measured on NpF3 (hexagonal, P-3c1): density 8.95 g/cm³.", "Measured on NpF3 (P-3c1): density 9.12 g/cm³ (given as specific gravity)."], "structure": {"cell": {"a": 4.131, "c": 7.269}, "sites": [["Np", "2c", "1/3", "2/3", 0.25], ["F", "2b", 0, 0, 0.25], ["F", "4f", "1/3", "2/3", 0.5797]], "relaxed_in": "r²SCAN", "before_relaxation": {"source": "a calculated one from the Materials Project", "space_group": "P6_3/mmc", "cell": {"a": 4.122, "c": 7.301}, "sites": [["Np", "2c", "1/3", "2/3", 0.25], ["F", "2b", 0, 0, 0.25], ["F", "4f", "1/3", "2/3", 0.5801]]}}, "notes_on_the_results": {"notes": ["No energy above the hull was calculated in this method.", "An order of the f orbitals strains the crystal by up to 1.6% and shifts atoms by up to 0.04 Å, which is averaged out in the structure that is given. Before that averaging, Np has 11 F at 2.39 to 2.80 Å.", "The band gap is indirect, from a point near k = (0.34, 0.31, 0) to M. Both edges of the gap belong to the majority spin. The least direct gap within one spin lies at a point near k = (0.41, 0.17, 0). r²SCAN puts the filled 5f levels of neptunium too high and the empty ones too low, so the real gap may be much wider than r²SCAN's, as it was by 1.5 to 2 eV in our tests of three dioxides. Here k is in the reciprocal axes of the conventional cell.", "The gap can differ in other magnetic orders that lie close in energy.", "The ground state has less symmetry than the structure that is given, so an edge may lie at only some of the k-points that this structure makes equivalent.", "The f electrons can settle in several states here, and a plain start needn't reach the lowest. So after a first relaxation and search of the magnetic orders, the DFT code searched for it, on coarse settings and with no symmetry imposed. The r²SCAN structure and order were then found again, starting from that search's orbitals, which have less symmetry than the structure that is given, as the final ones may. A lower state may still exist, as in a larger cell. Each search of the orbitals was also tried with a negligible U, of 10⁻⁶ eV, which can change where it ends. The crystal isn't compared with competing phases, since their orbitals weren't searched in that way. Even so, it lies at least about 42 meV per atom above another structure of this formula, one built by analogy. The ground state wasn't run with spin–orbit coupling."]}, "run_times": {"relaxation_and_ground_state": ["r²SCAN single point, 37 runs (spin-polarised): from 14 s (8 atoms, 196 k-points, light settings) to 3.8 min (16 atoms, 192 k-points) on 4 vCPUs, summing to 28 min.", "r²SCAN single point, 9 runs (spin-polarised): from 10 s (16 atoms, 192 k-points, light settings) to 91 s (32 atoms, 180 k-points) on 16 vCPUs (AMD EPYC), summing to 4.4 min.", "r²SCAN relaxation, 3 runs (spin-polarised): from 23 s (8 atoms, 405 k-points, 5 steps) to 1.9 min (32 atoms, 36 k-points, 8 steps) on 16 vCPUs (AMD EPYC), summing to 3.1 min.", "r²SCAN relaxation, 4 runs (8 atoms, spin-polarised): from 94 s (108 k-points, 10 steps) to 4.5 min (384 k-points, 3 steps) on 4 vCPUs, summing to 14 min.", "r²SCAN search for the lowest filling of the orbitals, 6 runs (spin-polarised, light settings): from 35 s to 2.9 min (both of those: 8 atoms, 24 k-points) on 4 vCPUs (Intel Xeon), summing to 8.9 min.", "r²SCAN single point with band energies, 2 runs (8 atoms, 384 k-points, spin-polarised): 2.2 min (bands at 29 k-points) and 2.9 min (bands at 162 k-points) on 4 vCPUs (Intel Xeon).", "Together these used 5.8 vCPU-hours."]}}